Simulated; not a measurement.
{"material": "amorphous Zr₈₃Lu₁₇ oxide", "family": "amorphous high-κ oxides", "design": {"base": "Zr", "second": "Lu", "second_percent": 17, "third": null, "third_percent": 0, "fourth": null, "fourth_percent": 0, "nitrogen": 0}, "nominal_atomic_percent": {"Lu": 5.83, "O": 65.69, "Zr": 28.47}, "method": "One cell of this glass, which learned potentials quenched from the melt and DFT then relaxed. One cell's values scatter about the glass's. Springs kept the hot anions from pairing. So fast a quench leaves more disorder than a real glass has, and the composition may really crystallise or unmix. VASP then calculated the cells in r²SCAN+rVV10 at one k-point, without spin. A cell counts as relaxed if no force is over 0.15 eV/Å. A learned potential proposes how the ions follow a strain or a field, and directions in which it slides are pinned. That can leave one cell's modulus a fifth too high. The moduli are Voigt's averages, an upper bound. Neighbours are counted within 1.32 times the cation's usual distance to its three nearest anions, and their means are over the cations. The mean bond length averages each kind of bond's median. The formation energy is from the elements' crystals and molecules, whose runs had their own cutoff and k-meshes, with no correction. The electrons' responses are plain r²SCAN's. The spectrum is of independent electrons on a finer mesh, with the empty bands raised by HSE06's shift. Tauc's line is fitted where α is 30,000 to 200,000 per cm, and no gap is given where it ends well below the cells' lowest transitions. The index is at 633 nm, from ε∞ in a finite field, with that spectrum's dispersion.", "check_against_measurements": {"summary": "Against measurements on dense films and bulk glasses of oxides and oxynitrides, this method's mean error, and its root-mean-square error in a change, were: density 1% low and 5% (45 cases); Young's modulus 18% low and 21% (29 cases); index 1% high and 3% (34 cases); dielectric constant κ 3% low and 37% (76 cases); Tauc gap 13% low and 23% (31 cases, and 1 with no value). Over amorphous materials of all sorts, they were 1% high and 2% for 50 bond lengths, and 1% high and 13% for 53 coordination numbers. No formation energy or thermal conductivity was compared.", "properties": {"density": {"bar": "met", "least_change_taken_as_resolved": "12%"}, "Young's modulus": {"bar": "missed, with an error in a change of 21% (23% among films), against a bar of 11% and 64% for predicting no change", "least_change_taken_as_resolved": "26%"}, "refractive index": {"bar": "missed, with an error in a change of 4.1% among films, against a bar of 3.5% and 19% for predicting no change", "least_change_taken_as_resolved": "7%"}, "dielectric constant κ": {"bar": "missed, with an error in a change of 37% (45% among films), against a bar of 15% and 90% for predicting no change", "least_change_taken_as_resolved": "57%"}, "Tauc gap": {"bar": "missed, with an error in a change of 23%, against a bar of 9% and 39% for predicting no change", "least_change_taken_as_resolved": "26%"}, "mean bond length": {"bar": "missed, with an error in a change of 2.7% among films, against a bar of 2% and 22% for predicting no change", "least_change_taken_as_resolved": "4%"}, "mean coordination number": {"bar": "missed, with an error in a change of 13% (15% among films), against a bar of 10% and 69% for predicting no change", "least_change_taken_as_resolved": "17%"}}}, "known_limit": "In the comparison with measurements, five of nine films with much La or Zr had a calculated κ of 1.6 to 1.8 times the measured one, though two of LaLuO₃ had a third too little. So a rise in κ that comes from adding either may not be real.", "atoms_in_the_cell": {"Lu": 6, "O": 67, "Zr": 29}, "density_g_per_cm3": 6.16, "youngs_modulus_gpa": 116.972, "mean_coordination": 6.486, "mean_bond_length_angstrom": 2.156, "formation_energy_ev_per_atom": -3.679, "static_dielectric_constant": 21.222, "refractive_index": 2.165, "tauc_gap_ev": 5.069, "bulk_modulus_gpa": 117.171, "shear_modulus_gpa": 43.855, "electronic_dielectric_constant": 4.53, "hse06_gap_between_levels_at_gamma_ev": 4.95, "failures": [], "structure_from_the_learned_potential": {"cubic_cell_side_angstrom": 10.878, "positions_angstrom": {"Lu": [[7.216, 0.058, 0.576], [8.743, 9.205, 3.228], [8.421, 3.506, 0.477], [2.498, 2.328, 3.272], [2.957, 5.696, 2.465], [9.188, 1.534, 3.097]], "O": [[10.443, 0.972, 7.526], [3.025, 7.788, 7.386], [7.122, 3.624, 7.118], [8.946, 3.711, 3.404], [2.139, 6.045, 4.784], [9.46, 5.318, 1.077], [3.653, 4.281, 6.309], [3.091, 7.694, 1.466], [7.396, 1.939, 1.697], [3.596, 4.934, 0.499], [10.146, 2.719, 1.448], [0.253, 6.765, 6.585], [8.889, 8.178, 5.203], [5.489, 9.749, 1.364], [8.918, 9.796, 7.667], [10.052, 3.973, 6.959], [1.272, 8.952, 5.286], [6.423, 3.322, 4.37], [4.855, 6.253, 3.483], [2.461, 0.705, 4.88], [4.877, 1.889, 6.555], [4.504, 4.16, 8.964], [10.327, 8.882, 0.011], [8.513, 2.052, 5.287], [7.109, 8.177, 7.461], [1.593, 3.977, 2.331], [0.033, 8.67, 3.024], [9.693, 6.668, 8.82], [0.648, 6.729, 10.641], [1.17, 0.179, 9.847], [4.092, 3.8, 3.285], [3.785, 1.625, 9.123], [4.68, 6.723, 9.469], [5.035, 1.124, 3.491], [2.481, 8.654, 10.033], [3.311, 9.436, 3.762], [7.171, 5.746, 4.434], [1.944, 5.492, 8.107], [8.946, 10.718, 1.785], [5.06, 2.819, 0.399], [10.416, 5.277, 4.6], [1.593, 2.966, 7.659], [9.503, 3.941, 9.529], [2.843, 10.76, 7.246], [5.633, 6.899, 0.924], [9.767, 1.241, 10.153], [5.313, 6.301, 6.326], [7.246, 10.82, 4.131], [1.468, 10.233, 1.587], [1.111, 2.88, 10.29], [0.839, 6.472, 2.466], [7.538, 6.113, 10.036], [5.207, 9.191, 5.57], [7.986, 9.585, 9.973], [8.277, 6.037, 6.633], [10.055, 10.734, 4.487], [6.65, 8.305, 3.592], [2.676, 1.775, 1.105], [8.342, 7.611, 1.745], [0.59, 1.311, 2.93], [6.624, 0.972, 9.491], [6.651, 4.588, 1.581], [0.243, 8.894, 8.146], [7.115, 0.494, 6.907], [4.914, 9.671, 9.391], [1.663, 3.138, 5.099], [6.924, 3.761, 9.682]], "Zr": [[4.435, 8.242, 0.045], [5.062, 4.823, 4.855], [5.564, 5.137, 10.611], [1.152, 8.23, 1.156], [5.659, 2.814, 2.26], [6.799, 9.95, 8.401], [10.079, 10.239, 9.39], [2.822, 1.987, 6.444], [9.435, 7.801, 7.145], [3.004, 10.602, 9.187], [10.737, 2.621, 8.683], [6.408, 1.464, 5.217], [5.228, 9.869, 3.416], [3.17, 9.211, 5.943], [3.928, 5.856, 7.746], [8.223, 4.969, 8.413], [9.284, 6.993, 10.843], [1.178, 10.343, 3.652], [10.634, 4.587, 2.547], [8.535, 4.253, 5.311], [0.671, 1.293, 0.776], [6.799, 6.499, 2.499], [9.168, 0.342, 6.199], [3.11, 3.14, 10.515], [0.532, 7.176, 4.493], [6.741, 7.568, 5.592], [5.8, 2.481, 8.484], [1.238, 7.305, 8.783], [1.107, 4.694, 6.269]]}}, "structure_relaxed_by_dft": {"cubic_cell_side_angstrom": 10.872, "positions_angstrom": {"Lu": [[7.197, 0.056, 0.56], [8.739, 9.206, 3.213], [8.428, 3.492, 0.475], [2.543, 2.273, 3.306], [2.962, 5.685, 2.502], [9.192, 1.534, 3.103]], "O": [[10.457, 0.99, 7.543], [3.008, 7.805, 7.376], [7.101, 3.655, 7.084], [8.929, 3.718, 3.386], [2.132, 6.031, 4.786], [9.419, 5.326, 1.108], [3.645, 4.293, 6.328], [3.095, 7.669, 1.473], [7.384, 1.93, 1.709], [3.638, 4.907, 0.531], [10.17, 2.723, 1.46], [0.249, 6.766, 6.591], [8.914, 8.139, 5.167], [5.471, 9.739, 1.353], [8.892, 9.823, 7.665], [10.034, 3.968, 6.972], [1.254, 8.924, 5.285], [6.428, 3.299, 4.346], [4.879, 6.238, 3.502], [2.459, 0.629, 4.939], [4.881, 1.895, 6.532], [4.513, 4.176, 8.958], [10.341, 8.874, 10.851], [8.507, 2.053, 5.281], [7.114, 8.192, 7.422], [1.611, 3.948, 2.374], [0.029, 8.649, 3.009], [9.683, 6.696, 8.805], [0.631, 6.709, 10.638], [1.147, 0.187, 9.853], [4.101, 3.796, 3.302], [3.766, 1.656, 9.068], [4.679, 6.73, 9.46], [4.97, 1.126, 3.475], [2.463, 8.655, 10.04], [3.283, 9.42, 3.739], [7.182, 5.727, 4.431], [1.929, 5.507, 8.11], [8.984, 10.725, 1.743], [5.078, 2.764, 0.355], [10.426, 5.232, 4.616], [1.6, 2.997, 7.69], [9.537, 3.99, 9.549], [2.819, 10.75, 7.3], [5.643, 6.9, 0.924], [9.736, 1.277, 10.148], [5.304, 6.307, 6.316], [7.222, 10.819, 4.056], [1.458, 10.216, 1.585], [1.122, 2.881, 10.315], [0.829, 6.455, 2.466], [7.534, 6.113, 10.013], [5.191, 9.219, 5.545], [7.976, 9.568, 9.956], [8.269, 6.051, 6.627], [10.041, 10.715, 4.493], [6.644, 8.291, 3.581], [2.69, 1.755, 1.107], [8.324, 7.633, 1.718], [0.606, 1.301, 2.956], [6.618, 0.971, 9.452], [6.629, 4.573, 1.567], [0.225, 8.922, 8.113], [7.119, 0.494, 6.873], [4.908, 9.678, 9.396], [1.693, 3.086, 5.139], [6.947, 3.751, 9.659]], "Zr": [[4.426, 8.227, 0.038], [5.078, 4.79, 4.878], [5.583, 5.144, 10.583], [1.158, 8.205, 1.148], [5.642, 2.806, 2.233], [6.784, 9.953, 8.376], [10.058, 10.251, 9.389], [2.824, 1.963, 6.509], [9.417, 7.821, 7.128], [3.0, 10.612, 9.231], [10.744, 2.645, 8.71], [6.396, 1.447, 5.19], [5.206, 9.858, 3.4], [3.144, 9.254, 5.927], [3.907, 5.884, 7.734], [8.245, 4.968, 8.392], [9.277, 6.992, 10.838], [1.168, 10.307, 3.65], [10.639, 4.575, 2.548], [8.538, 4.252, 5.307], [0.675, 1.28, 0.795], [6.804, 6.479, 2.489], [9.188, 0.373, 6.214], [3.122, 3.144, 10.51], [0.505, 7.158, 4.504], [6.732, 7.546, 5.576], [5.795, 2.506, 8.465], [1.197, 7.318, 8.757], [1.118, 4.681, 6.271]]}}, "run_times": ["melt and quench on the learned potential PET-MAD-S 1.6 (with VASP's single points, to correct its pressure), 6 runs (99 to 102 atoms): 8,993 to 13,528 s each on 4 vCPUs (AMD EPYC).", "r²SCAN+rVV10 relaxation in VASP, 6 runs (99 to 102 atoms): 763 to 3,246 s each on 16 vCPUs (AMD EPYC, Intel Xeon).", "r²SCAN response to a field in VASP, 4 runs (99 to 102 atoms): 1,549 to 2,970 s each on 16 vCPUs (AMD EPYC, Intel Xeon).", "r²SCAN+rVV10 force constants in VASP, 4 runs (99 to 102 atoms): 691 to 1,142 s each on 16 vCPUs (AMD EPYC, Intel Xeon).", "r²SCAN+rVV10 elastic constants in VASP, 5 runs (99 to 102 atoms): 1,041 to 1,649 s each on 16 vCPUs (AMD EPYC, Intel Xeon).", "HSE06 levels in VASP, 4 runs (99 to 102 atoms): 470 to 1,086 s each on 16 vCPUs (AMD EPYC, Intel Xeon).", "r²SCAN optical spectrum in VASP, 4 runs (99 to 102 atoms): 911 to 1,346 s each on 16 vCPUs (AMD EPYC, Intel Xeon).", "r²SCAN+rVV10 elastic constants in VASP, with no result: 1,177 s on 16 vCPUs (Intel Xeon)."]}